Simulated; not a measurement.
{"formula": "WCoNi2", "space_group": "Cmcm", "property": "Bader charges", "method": {"name": "r²SCAN, with Bader's analysis of the density", "program": "our DFT code", "known_error": "In our tests on over 100 crystals, our DFT code's and VASP's mean charges of an element differed by 0.01 e in the median, and by about 0.3 e at most, in perchlorates, where our DFT code's match a calculation with all the electrons."}, "notes": ["A Bader charge is not an oxidation state: in a salt it's usually smaller, and in an alloy it also counts how the atoms share the space.", "Our own script averages the atoms' charges, and gives any maximum of the density on a bond between two like atoms of a non-metal or metalloid to those atoms.", "Electrons between the atoms, as in an electride, count as an atom's unless the density has a maximum there.", "The values leave out spin–orbit coupling.", "The remaining notes are on the crystal's structure and ground state.", "r²SCAN puts the magnetic metals Cr, Fe and Co too low in energy beside many of their compounds, so one that has been made can seem unstable, most of all where that element is among its competing phases.", "r²SCAN can give a metal moments that are too large, or that the real one lacks, and can choose the wrong order."], "values": {"mean_charges_e": {"W": 0.8, "Co": -0.2, "Ni": -0.3}, "mean_basin_volumes_Å3": {"W": 13.4, "Co": 10.8, "Ni": 11.0}}, "structure": {"cell": {"a": 4.99, "b": 8.869, "c": 4.178}, "sites": [["W", "4c", 0, 0.1742, 0.25], ["Co", "4c", 0, 0.6691, 0.25], ["Ni", "8g", 0.2484, 0.4225, 0.25]], "relaxed_in": "r²SCAN", "starting_structure": "a calculated one from the Alexandria database"}, "ground_state": {"method": "r²SCAN", "program": "our DFT code", "energy_above_hull_meV_per_atom": 73, "magnetic_order": "antiferromagnetic"}, "run_times": {"this_property": ["Our DFT code, r²SCAN single point with Bader charges (16 atoms, 448 k-points, spin-polarised): 72 s on 16 vCPUs (AMD EPYC)."]}}